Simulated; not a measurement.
{"formula": "Na2AgICl6", "space_group": "P1", "property": "band gap", "method": {"name": "HSE06, without phonons or spin–orbit coupling, but for the values that name the coupling", "program": "dft", "known_error": "In our tests on 80 compounds of Cu or Ag, HSE06 missed the measured gap by 0.35 eV on average, and was usually too narrow."}, "notes": ["HSE06's band edges were sought on its k-mesh, at points where the ground state's bands lie at or near their edges, and where its own levels pointed to a narrower gap. So a place that symmetry doesn't fix is usually taken from those bands, and is only rough.", "The change that spin–orbit coupling makes to the gap is from HSE06 made self-consistent with it.", "Coordinates of k are in the reciprocal axes of the conventional cell."], "caution": "The crystal's structure or ground state is in some doubt; see the notes after the results.", "values": {"band_gap_eV": 1.8, "gap_type": "indirect, but nearly direct", "valence_top_at": "near k = (−0.28, 0.05, 0.01)", "conduction_bottom_at": "Γ", "least_direct_gap_eV": 1.82, "least_direct_gap_at": "near k = (0.26, −0.04, 0)", "band_gap_with_spin_orbit_eV": 1.73, "least_direct_gap_with_spin_orbit_eV": 1.75}, "structure": {"cell": {"a": 6.89, "b": 6.647, "c": 7.404, "alpha": 84.75, "beta": 66.13, "gamma": 62.72}, "sites": [["Na", "1a", 0, 0, 0], ["Na", "1a", 0.0927, 0.4712, 0.4707], ["Ag", "1a", 0.4536, 0.7733, 0.42], ["I", "1a", 0.4459, 0.272, 0.9182], ["Cl", "1a", 0.0646, 0.8063, 0.6605], ["Cl", "1a", 0.2213, 0.0992, 0.2009], ["Cl", "1a", 0.3333, 0.127, 0.6869], ["Cl", "1a", 0.5497, 0.4091, 0.1684], ["Cl", "1a", 0.6641, 0.437, 0.6484], ["Cl", "1a", 0.8607, 0.7277, 0.2423]], "relaxed_in": "r²SCAN+rVV10", "starting_structure": "a calculated one from the Alexandria database"}, "ground_state": {"method": "r²SCAN+rVV10", "program": "dft", "energy_above_hull_meV_per_atom": 70, "band_gap_eV": 1.12, "band_gap_with_spin_orbit_eV": 1.05, "magnetic_order": "none"}, "notes_on_the_results": {"notes": ["The remaining notes are on the crystal's structure and ground state.", "The crystal's relaxation moved far from the starting structure."]}, "run_times": {"this_property": ["HSE06 single point with band energies (10 atoms, 4×4×4 k-mesh, bands at 2 k-points): 26 s on 32 vCPUs (Intel Xeon).", "HSE06 single point with band energies (10 atoms, 18 k-points, bands at 2 k-points): 26 s on 16 vCPUs (Intel Xeon).", "HSE06+SOC single point with band energies (10 atoms, 18 k-points, bands at 2 k-points): 89 s on 16 vCPUs (Intel Xeon).", "Together these used 45 vCPU-minutes."]}}